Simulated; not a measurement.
{"formula": "B", "space_group": "R-3m", "property": "surface energy and band edges", "of": {"face": "(1 0 -1 1)", "termination": "B, with B at 0.09 Å and 2 B at 0.59 Å beneath it as cut"}, "method": {"name": "r²SCAN on a slab, with HSE06 for the band edges that are marked so", "program": "dft", "known_error": "In our tests on ten faces, ionisation energies were on average 0.4 eV off in HSE06 and 0.8 in r²SCAN, and up to 1.1 and 1.7 too low (MgO), and seven faces' affinities 0.3 and 0.4 eV off on average, and up to 0.9 and 1.2; the surface energy is untested."}, "notes": ["The band edges given are the crystal's own.", "Broken B–B bonds may be left dangling, and a face that rebonds can have a far lower energy and other band edges.", "The surface stress is rough: in our test on one face of a metal, it went from 0.8 to 1.9 N/m with the mesh and the thickness.", "The cut breaks 23.2 B–B (1.67 to 2.01 Å) bonds per nm², for the two new faces together.", "The slab is bare and stoichiometric. A learned potential (PET-OMat) chose its cut and starting positions, from which r²SCAN relaxed it, with its middle held. A reconstruction may have been missed.", "The remaining notes are on the crystal's structure and ground state.", "The gap in r²SCAN is typically 20 to 30% too narrow, by our tests."], "caution": "Some of these results are doubtful; see the notes after them.", "values": {"surface_energy_J_per_m2": 2.49, "ionisation_energy_eV": 4.95, "electron_affinity_eV": 3.34, "ionisation_energy_hse06_eV": 5.12, "electron_affinity_hse06_eV": 3.02, "work_function_eV": 4.72, "gap_at_face_eV": 0.0, "tensile_surface_stress_averaged_over_directions_N_per_m": -0.8, "outer_atoms_move_out_from_slab_middle_A": {"B": -0.16}}, "measured": ["Measured on B (phase not stated): work function 4.5 eV (photoelectric).", "Measured on B (phase not stated): work function 4.45 eV (relatively uncertain value, thermionic emission)."], "structure": {"cell": {"a": 4.899, "c": 12.514}, "sites": [["B", "18h", 0.1185, 0.8815, 0.3914], ["B", "18h", 0.1371, 0.8629, 0.1424]], "relaxed_in": "r²SCAN", "starting_structure": "a measured one from the Crystallography Open Database", "slab": {"atoms": 60, "thickness_A": 20.1, "surface_cell": {"a": 4.9, "b": 5.04, "gamma": 119.1}}}, "ground_state": {"method": "r²SCAN", "program": "dft", "energy_above_hull_meV_per_atom": 0, "magnetic_order": "none"}, "notes_on_the_results": {"notes": ["The face has states of its own at the Fermi level. Moments or a larger reconstruction could open a gap and lower the energy.", "HSE06 was run on a mesh that is coarse for a slab with no gap, so its band edges are less sure.", "The remaining notes are on the crystal's structure and ground state.", "Learned potentials relaxed some other structures of this formula and put them higher, and DFT didn't calculate them, so one may still be lower."]}, "run_times": {"this_property": ["The learned potential PET-OMat, screening and relaxations of candidate slabs, 4 runs (at most 128 atoms): from 88 s (1 face) to 10 min (13 faces) on 16 vCPUs (AMD EPYC), summing to 15 min.", "r²SCAN relaxation in a fixed cell, 9 runs (cell with vacuum): from 20 s (36 atoms, 16 k-points, 5 steps) to 3.5 min (60 atoms, 48 k-points, 9 steps) on 16 vCPUs, summing to 12 min.", "r²SCAN single point, 10 runs: from 9 s (36 atoms, 144 k-points, cell with vacuum) to 72 s (84 atoms, 96 k-points, cell with vacuum) on 16 vCPUs, summing to 4.4 min.", "r²SCAN single point, 2 runs (36 atoms, 25 k-points, cell with vacuum): 13 to 25 s each on 4 vCPUs.", "HSE06 single point with band energies (12 atoms, 5×5×5 k-mesh, bands at 5 k-points): 18 s on 16 vCPUs (Intel Xeon).", "r²SCAN single point with band energies, 2 runs (12 atoms, bands at 1 k-point): 2 s (108 k-points) and 5 s (5×5×5 k-mesh) on 4 vCPUs (AMD EPYC).", "HSE06 single point, 3 runs (cell with vacuum): from 44 s (36 atoms, 25 k-points) to 4.0 min (60 atoms, 15 k-points) on 16 vCPUs, summing to 7.0 min.", "Together these used 11 vCPU-hours.", "These runs were for 3 cuts of its faces together."]}}